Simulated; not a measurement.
{"formula": "Rb2PbHg2Te4", "space_group": "C2/m", "property": "refractive index and optical absorption", "method": {"name": "r²SCAN+rVV10 by independent particles, moved to HSE06's gap, without excitons, local fields, phonons or spin–orbit coupling", "program": "dft", "known_error": "In our tests on 54 crystals with direct gaps over 1.2 eV, it missed the refractive index measured below the gap by 3% on average, while Abbe numbers were about a quarter too high, and absorption near the edge was often only half the measured."}, "notes": ["If p, d or f levels of Pb, Hg and Te form a band edge, spin–orbit coupling mixes them, which can brighten a weak or forbidden transition, though not one that parity forbids, and can shrink the spread between polarisations.", "The onsets share the error of HSE06's gap. In our tests on 150 semiconductors to which it gave 1 to 4 eV, HSE06 missed the measured gap by 0.3 eV on average, and was up to about 1 eV too narrow in ionic ones.", "Coordinates of k are in the reciprocal axes of the conventional cell.", "The remaining notes are on the crystal's structure and ground state.", "Without spin–orbit coupling, a narrow gap in r²SCAN+rVV10 of a compound of Sb, Te, Hg or Tl can be too wide as well as too narrow."], "caution": "Some of these results are doubtful; see the notes after them.", "structure": {"cell": {"a": 17.233, "b": 4.656, "c": 8.606, "beta": 109.53}, "sites": [["Rb", "4i", 0.1292, 0, 0.5657], ["Pb", "2a", 0, 0, 0], ["Hg", "4i", 0.3345, 0, 0.0156], ["Te", "4i", 0.2038, 0, 0.1928], ["Te", "4i", 0.4877, 0, 0.2563]], "relaxed_in": "r²SCAN+rVV10", "starting_structure": "a calculated one from the Alexandria database"}, "values": {"refractive_index_at_long_wavelengths": 2.93, "electronic_permittivity": 8.58, "refractive_index_at_589_nm": 3.49, "refractive_index_at_589_nm_by_polarisation": {"along c": 3.22, "perpendicular to the bc plane": 3.48, "along b": 3.74}, "birefringence_at_long_wavelengths": 0.216, "birefringence_at_589_nm": 0.514, "abbe_number": null, "onset_of_direct_absorption_at_1_per_μm_eV": 1.52, "onset_above_band_gap_eV": 0.41, "onset_of_direct_absorption_at_10_per_μm_eV": 2.17, "direct_absorption_at_589_nm_per_μm": 9.4, "efficiency_of_an_ideal_solar_cell_0.5_μm_thick_by_direct_absorption_percent": 21.0}, "ground_state": {"method": "r²SCAN+rVV10", "program": "dft", "energy_above_hull_meV_per_atom": 6, "magnetic_order": "none"}, "notes_on_the_results": {"notes": ["Every transition is moved up by 0.42 eV, which makes the least direct gap 1.44 eV, as in HSE06. The band gap in HSE06 is 1.11 eV, and without phonons nothing is absorbed between the two.", "The transition across r²SCAN+rVV10's least direct gap, at the zone-boundary point k = (0, 0, 0.5), is weak: its Kane energy 2|p|²/m is 0.09 eV, as a mean over polarisations. The first transition at that point whose mean Kane energy is 1 eV or more lies 1.08 eV higher.", "Some polarisation reaches 1 per μm at 1.50 eV, and at 1.58 eV all of them do, a spread of 0.08 eV. The first polarisation lies at 40° from a and the last nearly perpendicular to the ab plane, 53° apart.", "Up to 8 eV, the mean ε₂, smoothed by 0.1 eV, has a peak of 14 at 3.9 eV.", "Light of 589 nm lies above the direct gap, so the index there is the real part of a complex one, which we haven't tested and which can change fast with the wavelength. The mean index rises by 0.3568 from 656 to 486 nm, for an Abbe number of 7.0, which doesn't count, since the crystal absorbs at or near those wavelengths.", "Sunlight (AM1.5G) offers 43.9 mA/cm² above the band gap of 1.11 eV, of which a film 500 nm thick on a mirror, with no reflection at its front, absorbs 28.2 by direct transitions. With only the radiative loss of a perfect absorber with that gap, a film's efficiency would be 21.0%. With so indirect a gap a real film also absorbs with a phonon's help, as silicon does, and could be far more efficient.", "Spin–orbit coupling, which is left out, narrows the least direct gap by 0.25 eV, and may move the onsets by as much. The absorption at 589 nm could then be much stronger."]}, "run_times": {"this_property": ["HSE06 single point with band energies (9 atoms, 72 k-points, bands at 7 k-points): 62 s on 32 vCPUs (Intel Xeon).", "r²SCAN+rVV10 single point with independent-particle optics (9 atoms, 108 k-points, 124 bands, k·p interpolation between the k-points): 2.1 min on 4 vCPUs (Intel Xeon).", "r²SCAN+rVV10 single point with independent-particle optics (9 atoms, 108 k-points, 1 k-point for the optics, 16 empty bands): 68 s on 4 vCPUs (Intel Xeon).", "Together these used 46 vCPU-minutes."]}}